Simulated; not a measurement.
{"formula": "CuBeF5", "space_group": "C2/c", "property": "effective masses", "method": {"name": "r²SCAN without spin–orbit coupling or phonons, as the bare bands' conductivity masses, averaged over each edge's carriers at 300 K", "program": "The DFT code and BoltzTraP2 26.3.1"}, "notes": ["A carrier's mass is the harmonic mean over directions.", "The distance to the next band is the least at one k-point, among the states within 0.1 eV of the edge.", "The moments are held in their order, which a real crystal may have lost at 300 K. Another order, even of nearly the same energy, can halve or double a heavy mass.", "Coordinates of k are in the reciprocal axes of the conventional cell.", "The remaining notes are on the crystal's structure and ground state.", "r²SCAN can choose the wrong magnetic order, or give one to a crystal that really has none."], "caution": "Some of these results are doubtful; see the notes after them.", "values": {"electron_mass_mₑ": 7.6, "electron_masses_by_direction_mₑ": {"at 2° from [101]": 2.9, "along [10−1]": 36, "along b": 43}, "electron_density_of_states_mass_mₑ": 15, "effective_density_of_conduction_states_at_300_K_per_cm3": 1.5e+21, "conduction_bottom_at": "zone-boundary point k = (0, 0, 0.5)", "distance_to_the_next_conduction_band_of_its_spin_eV": 0.01, "hole_mass_mₑ": 7.6, "hole_masses_by_direction_mₑ": {"at 4° from [10−1]": 4.2, "at 3° from [101]": 8.9, "along b": 22}, "hole_density_of_states_mass_mₑ": 8.7, "effective_density_of_valence_states_at_300_K_per_cm3": 6.4e+20, "valence_top_at": "zone-boundary point k = (0, 0, 0.5)", "distance_to_the_next_valence_band_of_its_spin_eV": 0.01}, "structure": {"cell": {"a": 7.199, "b": 6.992, "c": 7.115, "beta": 119.79}, "sites": [["Cu", "4c", 0.25, 0.25, 0], ["Be", "4e", 0, 0.1327, 0.25], ["F", "4e", 0, 0.6701, 0.25], ["F", "8f", 0.1088, 0.2685, 0.1611], ["F", "8f", 0.1686, 0.0083, 0.4383]], "relaxed_in": "r²SCAN", "starting_structure": "a calculated one from the Alexandria database"}, "ground_state": {"method": "r²SCAN", "program": "dft", "energy_above_hull_meV_per_atom": 30, "magnetic_order": "antiferromagnetic"}, "notes_on_the_results": {"notes": ["The gap of these bands, 2.02 eV, is well under HSE06's, 3.90, but HSE06 can overstate the gaps of such compounds, so either may be the nearer.", "The remaining notes are on the crystal's structure and ground state.", "Without a U, the gap in r²SCAN of a compound with moments on an open d shell can be several times too narrow."], "on_the_method": {"known_error": "We have no test on magnets or on bands as narrow as its electrons' and holes', whose masses depend strongly on the functional, and whose real carriers often hop as small polarons."}}, "run_times": {"this_property": ["r²SCAN single point with band energies, 5 runs (14 atoms, 243 k-points, spin-polarised): from 21 s to 38 s (both of those: bands at 320 k-points) on 16 vCPUs (Intel Xeon), summing to 2.5 min.", "BoltzTraP2, band interpolation and Boltzmann transport (14 atoms, 14 bands, 492 irreducible k-points): 17 s on 4 vCPUs (Intel Xeon).", "Together these used 41 vCPU-minutes."]}}